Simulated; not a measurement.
{"property": "core-level binding energies and their shifts (XPS)", "surface": "bare C54-TiSi₂(001)", "species": "SiH2Cl2 (dichlorosilane), after a reaction on the surface. It is split into SiH2 (bonded to the surface's Si and Ti) and 2 × Cl (bonded to the surface's Ti). Within the adsorbate 2 Si–Cl bonds opened. Within the slab 2 Si–Si bonds opened.", "structure_from": "r²SCAN+rVV10 in our DFT code relaxed it, after a search with a learned potential. That search was for the whole adsorbate and met this product on the way, so other products may lie lower, and the barrier to it wasn't calculated. In that functional it lies at -3.29 eV from the clean slab and the free adsorbate.", "series": ["Core levels of the products of the adsorption of the chlorosilanes on bare C54-TiSi₂(001), changing the number of Cl", "Core levels of the products of the adsorption of the disubstituted silanes, SiH2X2, on bare C54-TiSi₂(001), changing the group X", "Core levels of the products of the adsorption of SiH2Cl2 on bare silicides and aluminides, changing the compound"], "slab": "The slab was cut from the bulk crystal, with 4 atomic layers. The lowest 2 are held at the bulk's places. Here its cell has 32 Ti, 65 Si, 2 H and 2 Cl in all, on 1.57 nm², which makes 0.64 of the added species per nm². This four-layer slab takes a slight (2×1) distortion, which is calculated and not a measured one. The clean face is metastable, as a rearranged form of a slab of 96 atoms lies about 1.1 eV lower in r²SCAN+rVV10.", "definition": "A binding energy is the energy that takes one electron out of that atom's core shell, with the other electrons relaxed and the nuclei held, as in the main line of an X-ray photoelectron spectrum (XPS). It counts from the Fermi level. For a shift from a gas, the clean face's work function is added. A shift is this line less the other, so that a positive one is a higher binding energy. Its initial-state part is the change in the depth of the shell's Kohn–Sham level without a hole, and its final-state part is the rest, which is negative where the hole is better screened. Satellites, multiplets and vibrations are left out.", "method": "Plane-wave PAW DFT in VASP 6.6.1, in r²SCAN, RPBE and PBEsol, all on that one structure, with a cutoff of 450 eV, real-space projectors, Gaussian smearing of 0.15 eV, a Γ-centred 3×3 mesh, and the Coulomb kernel cut off across the vacuum. The PAW files are Ti_sv, Si_GW, H and Cl_GW. Each energy is the difference of two self-consistent total energies, with and without the hole (ΔSCF). The hole is spherical and has no spin, and the rest of the core is frozen. The runs have no spin. The electron goes to the Fermi level. Our own classical correction, for a charge and its mirror image with the calculated dipole, takes out the repulsion of the hole's periodic images. Charges are Bader's, from critic2, and count the hole's own. They're only a rough guide to a shift, since a hole makes its atom's basin swell, and the border between two atoms of one element moves easily. So a species' gain of Bader electrons overstates what the hole draws from the slab, most of all where its atom is bonded to the surface. A bond here is a distance within about 0.4 Å of the sum of two covalent radii. For H that is 0.3 Å, so a line's fragment may be named without an H that bridges to the surface.", "scale": "The calculation gives only differences, so each functional is made to match one measured line of each element, which no shift depends on: Si 2p3/2 at 107.1 eV in SiH4 gas (our estimate from the 107.3 eV that Ozaki et al., 2016 give for Si 2p, which we take for the doublet's centre); Cl 2p3/2 at 207.39 eV in HCl gas (as given by Beach, 1985); Ti 2p3/2 at 453.8 eV from the Fermi level in titanium (as given by the X-Ray Data Booklet).", "known_errors": "Our lab check was on faces of metals, clean and with atoms or small molecules. r²SCAN missed 19 measured shifts of the substrate's own top atoms by 0.07 eV on average, or 20% of their mean size (RPBE by 0.06 eV and PBEsol by 0.06 eV), and by 0.1 at most, and had the right sign in 15 of the 15 of 0.2 eV or more. It missed 34 binding energies by 0.20 eV on average, or 0.05% (RPBE by 0.26 eV and PBEsol by 0.27 eV), and by 0.7 at most. In a change of those from one species or surface to another it missed by 0.29 eV, or 23% of the changes' mean size. That met our own marks. It had no case like this one, with such a species on this sort of substrate, so these values' errors may be larger. The scale of Ti is set in a metallic crystal, and carries over to other materials less well. On such scales r²SCAN's binding energies of gases were off from measurements by -0.1 to +0.1 eV for Sn, -1.2 to -0.3 eV for Ti, -1.1 to -0.3 eV for Cr, +0.3 to +0.4 eV for Fe and +0.2 to +0.9 eV for Co (at most 0.3%), and no other element was tested. A distance between such a line and another element's has that error too, and shifts between like compounds should be surer. On the molecules by which we chose the PAW files, r²SCAN's shifts differed on average from those of all-electron PySCF, whose whole core relaxes, by 0.18 eV for Si (7%; 6 molecules; 0.11 eV in the final-state part alone), 0.09 eV for Cl (3%; 7 molecules; 0.03 eV in the final-state part alone) and 0.09 eV for Ti (3%; 3 molecules; 0.10 eV in the final-state part alone). In tests on Al, Cu or Ru, a line moved by 0.02 eV on average and 0.07 at most with the holes twice as far apart, at the same coverage (6 holes, in PBEsol); by 0.01 eV on average and 0.02 at most with a finer k-mesh (6 holes, in PBEsol); by 0.04 eV on average and 0.14 at most with a cutoff of 600 eV and exact projectors (6 holes, in r²SCAN). At the top of a tall species the holes' distance moved one by 0.11 eV. No thicker slab of a metal was tested. No shift of a surface species from a free molecule was checked against measurements, and such a one also has the error of the face's vacuum level. The lines are for this coverage, and include the field of the species in the other cells. In three PBEsol tests outside metals, a quarter of the coverage moved a line by 0.14 to 0.37 eV, or 14 to 27% of the species' change to the vacuum level. A line also depends on its structure: bonds 0.02 Å shorter moved one molecule's Hf 4f by 0.22 eV.", "substrate": {"about": "Its own lines are of a hole in a supercell of 108 atoms of the bulk crystal, at the slab's calculated lattice. The scales' crystals have lattices of their own, so even a pure metal's line can differ a little from the one that sets its scale.", "binding_energy_eV": {"Ti 2p3/2": {"r²SCAN": 453.35, "RPBE": 453.39, "PBEsol": 453.36}, "Si 2p3/2": {"r²SCAN": 98.97, "RPBE": 99.08, "PBEsol": 99.16}}, "clean_face's_work_function_eV": {"r²SCAN": 3.76, "RPBE": 3.66, "PBEsol": 3.84}, "work_function_with_the_species_in_r²SCAN_eV": 4.45}, "lines": [{"line": "Si 2p3/2", "atom": "Si1", "which_is": "Si in SiH2, bonded to 2 H, and to 2 Si and Ti of the surface", "atoms_like_it_with_itself": 1, "bond_lengths_ang": {"H": [1.48, 1.62], "surface Si": [2.31, 2.31], "surface Ti": [2.66]}, "height_over_the_clean_face's_outermost_heavy_atom_ang": 1.8, "binding_energy_eV": {"r²SCAN": 99.39, "RPBE": 99.44, "PBEsol": 99.51}, "shifts": [{"from": "the substrate's own line", "eV": {"r²SCAN": 0.42, "RPBE": 0.36, "PBEsol": 0.35}, "initial-state_part_in_r²SCAN_eV": 0.21, "final-state_part_in_r²SCAN_eV": 0.21}, {"from": "free SiH2Cl2's Si bonded to 2 H and 2 Cl", "eV": {"r²SCAN": -5.69, "RPBE": -5.59, "PBEsol": -5.38}, "initial-state_part_in_r²SCAN_eV": -2.1, "final-state_part_in_r²SCAN_eV": -3.59}], "in_r²SCAN": {"bader_charge_without_and_with_the_hole_e": [0.9, -0.29], "species'_gain_of_bader_electrons_with_the_hole": 1.57, "correction_for_the_hole's_images_already_included_eV": 0.0}}, {"line": "Cl 2p3/2", "atom": "Cl2", "which_is": "Cl, bonded to Ti of the surface", "atoms_like_it_with_itself": 2, "bond_lengths_ang": {"surface Ti": [2.26]}, "height_over_the_clean_face's_outermost_heavy_atom_ang": 2.4, "binding_energy_eV": {"r²SCAN": 197.99, "RPBE": 198.02, "PBEsol": 198.06}, "shifts": [{"from": "free SiH2Cl2's Cl bonded to Si", "eV": {"r²SCAN": -4.7, "RPBE": -4.71, "PBEsol": -4.55}, "initial-state_part_in_r²SCAN_eV": -1.66, "final-state_part_in_r²SCAN_eV": -3.04}], "in_r²SCAN": {"bader_charge_without_and_with_the_hole_e": [-0.63, -0.01], "species'_gain_of_bader_electrons_with_the_hole": 0.54, "correction_for_the_hole's_images_already_included_eV": -0.02}}, {"line": "Ti 2p3/2", "atom": "Ti3", "which_is": "surface Ti bonded to H and 8 Si, and to Si of the species", "atoms_like_it_with_itself": 1, "bond_lengths_ang": {"H": [1.93], "Si": "2.57 to 2.90", "species Si": [2.66]}, "height_over_the_clean_face's_outermost_heavy_atom_ang": 0.0, "binding_energy_eV": {"r²SCAN": 453.83, "RPBE": 453.83, "PBEsol": 453.79}, "shifts": [{"from": "the substrate's own line", "eV": {"r²SCAN": 0.48, "RPBE": 0.43, "PBEsol": 0.43}, "initial-state_part_in_r²SCAN_eV": 0.78, "final-state_part_in_r²SCAN_eV": -0.3}], "in_r²SCAN": {"bader_charge_without_and_with_the_hole_e": [1.28, 0.88], "correction_for_the_hole's_images_already_included_eV": 0.0}}, {"line": "Si 2p3/2", "atom": "Si4", "which_is": "surface Si bonded to Si and 4 Ti, and to Si of the species", "atoms_like_it_with_itself": 2, "bond_lengths_ang": {"Si": [2.58], "Ti": [2.6, 2.7, 2.78, 2.83], "species Si": [2.31]}, "height_over_the_clean_face's_outermost_heavy_atom_ang": 0.0, "binding_energy_eV": {"r²SCAN": 99.17, "RPBE": 99.25, "PBEsol": 99.34}, "shifts": [{"from": "the substrate's own line", "eV": {"r²SCAN": 0.19, "RPBE": 0.17, "PBEsol": 0.18}, "initial-state_part_in_r²SCAN_eV": 0.22, "final-state_part_in_r²SCAN_eV": -0.03}], "in_r²SCAN": {"bader_charge_without_and_with_the_hole_e": [-0.36, -1.17], "correction_for_the_hole's_images_already_included_eV": 0.0}}, {"line": "Ti 2p3/2", "atom": "Ti5", "which_is": "surface Ti bonded to 8 Si, and to Cl of the species", "atoms_like_it_with_itself": 2, "bond_lengths_ang": {"Si": "2.66 to 2.87", "species Cl": [2.26]}, "height_over_the_clean_face's_outermost_heavy_atom_ang": 0.1, "binding_energy_eV": {"r²SCAN": 454.24, "RPBE": 454.21, "PBEsol": 454.17}, "shifts": [{"from": "the substrate's own line", "eV": {"r²SCAN": 0.89, "RPBE": 0.82, "PBEsol": 0.81}, "initial-state_part_in_r²SCAN_eV": 1.14, "final-state_part_in_r²SCAN_eV": -0.25}], "in_r²SCAN": {"bader_charge_without_and_with_the_hole_e": [1.4, 0.99], "range_of_the_like_atoms'_initial-state_shifts_from_this_one_eV": [0.0, 0.1], "correction_for_the_hole's_images_already_included_eV": 0.0}}], "agreement_of_the_functionals": {"shifts_whose_sign_they_agree_on": 6, "shifts_whose_sign_they_disagree_on": 0, "their_mean_span": "0.11 eV, or 6% of the shifts' mean size"}, "clean_face's_top_atoms'_binding_energies_in_r²SCAN_eV": ["Si bonded to 2 Si and 4 Ti, 0.1 Å deep: 99.04", "Ti bonded to 8 Si, 0.1 Å deep: 453.74", "Ti bonded to 10 Si, 2.2 Å deep: 453.35", "Ti bonded to 10 Si, 2.1 Å deep: 453.68", "Si bonded to 2 Si and 5 Ti, 2.2 Å deep: 99.11"], "structure": {"about": "In Å, with z along the outward normal. The atoms with lines are numbered, and the rest of the species and the slab's nearest atoms follow.", "cell_ang": [[12.547, 0.0, 0.0], [-1.763, 12.492, 0.0], [0.0, 0.0, 20.0]], "atoms": ["Si1 0.00 0.00 0.00", "Cl2 -1.67 3.75 0.58", "Ti3 1.84 0.66 -1.79", "Si4 -0.94 1.19 -1.75", "Ti5 -1.78 3.76 -1.68", "H 1.54 0.52 0.11", "H -0.28 -0.11 1.45", "Cl -3.21 -1.09 0.57", "Ti -2.74 -0.92 -1.66", "Si -0.01 -1.51 -1.74", "Si 2.27 -0.71 -3.93", "Si -1.31 2.46 -3.96", "Si 1.32 1.94 -3.99", "Ti -0.43 -0.14 -3.92", "Si 0.93 3.11 -1.93", "Si -3.54 1.62 -1.89", "Si -2.25 5.06 -3.97", "Si -2.63 6.31 -1.89", "Si 4.47 -0.12 -1.86", "Si -0.06 6.00 -1.93", "Si 3.51 2.96 -1.88", "Si -4.58 4.34 -1.91", "Si 2.66 -2.12 -1.81", "Ti 4.04 1.44 -3.91", "Si -3.15 0.38 -3.96", "Ti 0.47 4.56 -3.97", "Ti -4.03 2.99 -3.98", "Si -4.40 -3.23 -1.93", "Si -5.54 -0.19 -1.90"]}, "run_times": ["the ground state of a slab in VASP, in PBEsol and then RPBE and then r²SCAN (101 atoms): 2,839 s on 16 vCPUs (AMD EPYC).", "a core hole of a slab in VASP, in PBEsol and then RPBE and then r²SCAN, 5 runs (101 atoms): 2,780 to 3,647 s each on 16 vCPUs (AMD EPYC, Intel Xeon)."]}